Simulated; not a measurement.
{"formula": "AgMn(IO3)3", "space_group": "P-1", "property": "relaxed structure and formation energy", "method": {"name": "r²SCAN+rVV10", "program": "our DFT code", "known_error": "On layered crystals in our tests, it missed measured formation enthalpies by 0.08 eV per atom and volumes by 1.9% on average. Its competing phases and elements may have used any of our builds. Put on one zero, their energies agreed within 0.13 meV per atom in nine of ten, but about one magnetic run in fifty ended in another state."}, "notes": ["A learned potential took the relaxation's first steps, and DFT finished it. No distortion of lower symmetry was looked for, except any that an order of spins or orbitals brings, so the crystal may be unstable against one.", "The values with spin–orbit coupling rest on a further run, with no atom moved and the spins started along c. All the others leave it out. In our tests on six compounds, our DFT code and VASP differed by 0.01 eV per atom on average in the coupling's effect on the formation energy.", "The hull is built from a list of measured and predicted phases of these elements, in the same method. Most of those were relaxed by a learned potential and then loosely by DFT, which in a few left the potential's cell as it was.", "In our tests the cohesive energies of 22 transition metals missed by 0.4 eV per atom on average, and a compound carries its elements' errors in proportion.", "A label such as Ag1 counts that element's sites, in the structure's order.", "Our list of phases has no other structure of this formula, so none was compared.", "Without a U, the gap in r²SCAN+rVV10 of a compound with moments on an open d shell can be several times too narrow.", "r²SCAN+rVV10 can choose the wrong magnetic order, or give one to a crystal that really has none."], "values": {"formation_energy_eV_per_atom": -0.635, "energy_above_hull_meV_per_atom": 58, "cohesive_energy_eV_per_atom": 3.25, "band_gap_eV": 2.02, "gap_is_direct": false, "least_direct_gap_eV": 2.04, "density_g_per_cm3": 5.47, "volume_Å3_per_atom": 14.9, "magnetic_order": "antiferromagnetic", "kind_of_order_is_decided_in_this_method": true, "net_moment_μB_per_formula_unit": 0.0, "formation_energy_with_spin_orbit_eV_per_atom": -0.621, "band_gap_with_spin_orbit_eV": 1.93, "dimensions_of_bonding": 2, "is_polar": false, "nearest_neighbours_Å": {"I–O": 1.81, "Mn–O": 2.06, "Ag–O": 2.26}, "neighbours": {"Ag1": "7 O at 2.26 to 2.94 Å [1 more O at 3.05 Å]", "Ag2": "6 O at 2.28 to 2.84 Å [1 more O at 3.04 Å]", "Mn1 and Mn2": "6 O at 2.06 to 2.21 Å [MnO₆ octahedron, angles 75 to 110°]", "I1, I3, I4, I5 and I6": "3 O at 1.81 to 1.85 Å [IO₃ trigonal pyramid]", "I2": "5 O (3 at 1.82 to 1.85 and 2 at 2.49 to 2.56 Å) [IO₃ trigonal pyramid]", "O1, O3 and O15": "1 I at 1.84 to 1.85 Å and 1 Ag at 2.30 to 2.49 Å (I–O–Ag 107 to 116°)", "O2 and O17": "1 I at 1.83 Å and 1 Mn at 2.20 to 2.21 Å (I–O–Mn 130°)", "O4, O10 and O14": "1 I at 1.81 to 1.82 Å, 1 Mn at 2.06 to 2.11 Å (I–O–Mn 142 to 148°) and 1 Ag at 2.62 to 2.84 Å", "O5 and O16": "1 I at 1.84 to 1.85 Å, 1 Mn at 2.14 to 2.16 Å and 2 Ag (1 at 2.26 to 2.28 and 1 at 2.70 to 2.94 Å)", "O6, O8, O12 and O13": "1 I at 1.81 to 1.82 Å", "O7 and O11": "1 I at 1.85 Å and 2 Mn at 2.13 to 2.20 Å", "O9": "1 I at 1.82 Å, 1 Mn at 2.13 Å (I–O–Mn 141°) and 2 Ag at 2.92 Å", "O18": "2 I at 1.84 and 2.49 Å and 1 Ag at 2.31 Å"}, "shortest_distances_of_other_pairs_Å": {"Ag–Ag": 3.36, "Mn–Mn": 3.41, "Ag–Mn": 3.76}, "lowest_mixture_of_other_formulas": [{"formula": "I2O5", "space_group": "P2_1/c", "share_of_atoms": 0.4, "formation_energy_eV_per_atom": -0.289, "structure_is_from": "the Materials Project"}, {"formula": "AgIO3", "space_group": "Pbca", "share_of_atoms": 0.357, "formation_energy_eV_per_atom": -0.369, "structure_is_from": "the Materials Project"}, {"formula": "MnO2", "space_group": "P4_2/mnm", "share_of_atoms": 0.214, "formation_energy_eV_per_atom": -2.078, "structure_is_from": "the Materials Project"}, {"formula": "I2", "share_of_atoms": 0.029}], "energy_above_that_mixture_meV_per_atom": 58}, "measured": ["Measured at an unlisted temperature: a = 8.017 Å, b = 10.157 Å, c = 11.066 Å, α = 78.16°, β = 89.95° and γ = 77.16° (Xu et al., CrystEngComm, 2013; COD 7211056). The relaxed volume is 2.9% smaller. In the measured cell, the relaxed fractional coordinates put every atom within 0.09 Å of its measured place.", "Measured: volume 15.34 Å³/atom (293 K, diffraction)."], "structure": {"cell": {"a": 7.904, "b": 10.073, "c": 10.985, "alpha": 78.52, "beta": 89.87, "gamma": 76.96}, "sites": [["Ag", "2i", 0.1194, 0.1004, 0.3394], ["Ag", "2i", 0.3579, 0.9049, 0.1583], ["Mn", "2i", 0.11, 0.1174, 0.8175], ["Mn", "2i", 0.3888, 0.8834, 0.6822], ["I", "2i", 0.0131, 0.4969, 0.7706], ["I", "2i", 0.1646, 0.7478, 0.939], ["I", "2i", 0.2012, 0.7473, 0.4357], ["I", "2i", 0.295, 0.251, 0.5404], ["I", "2i", 0.3432, 0.2483, 0.0438], ["I", "2i", 0.4926, 0.497, 0.2697], ["O", "2i", 0.0421, 0.2579, 0.137], ["O", "2i", 0.0573, 0.3341, 0.7134], ["O", "2i", 0.0835, 0.2612, 0.4646], ["O", "2i", 0.09, 0.8477, 0.0572], ["O", "2i", 0.0903, 0.8908, 0.3094], ["O", "2i", 0.138, 0.5422, 0.1111], ["O", "2i", 0.1945, 0.899, 0.8215], ["O", "2i", 0.2151, 0.4618, 0.863], ["O", "2i", 0.2156, 0.8595, 0.5441], ["O", "2i", 0.2848, 0.1329, 0.9519], ["O", "2i", 0.2975, 0.102, 0.6701], ["O", "2i", 0.3092, 0.4635, 0.3625], ["O", "2i", 0.334, 0.544, 0.6122], ["O", "2i", 0.4105, 0.147, 0.4368], ["O", "2i", 0.4137, 0.739, 0.3622], ["O", "2i", 0.4195, 0.1089, 0.1813], ["O", "2i", 0.4554, 0.6659, 0.787], ["O", "2i", 0.4513, 0.7444, 0.034]], "relaxed_in": "r²SCAN+rVV10", "before_relaxation": {"source": "a measured one from the Crystallography Open Database", "space_group": "P-1", "cell": {"a": 8.017, "b": 10.157, "c": 11.066, "alpha": 78.16, "beta": 89.95, "gamma": 77.16}, "sites": [["Ag", "2i", 0.1097, 0.1007, 0.3426], ["Ag", "2i", 0.3671, 0.9031, 0.1548], ["Mn", "2i", 0.1076, 0.118, 0.8198], ["Mn", "2i", 0.3913, 0.8819, 0.68], ["I", "2i", 0.0129, 0.4935, 0.7722], ["I", "2i", 0.1608, 0.7503, 0.9357], ["I", "2i", 0.2066, 0.75, 0.4316], ["I", "2i", 0.291, 0.2481, 0.5395], ["I", "2i", 0.3447, 0.2463, 0.0437], ["I", "2i", 0.4955, 0.4938, 0.2718], ["O", "2i", 0.0408, 0.2586, 0.1381], ["O", "2i", 0.0579, 0.3348, 0.7131], ["O", "2i", 0.0825, 0.2623, 0.4668], ["O", "2i", 0.0888, 0.8499, 0.0505], ["O", "2i", 0.0963, 0.8896, 0.3061], ["O", "2i", 0.1372, 0.5457, 0.1117], ["O", "2i", 0.1924, 0.8978, 0.8186], ["O", "2i", 0.211, 0.4616, 0.864], ["O", "2i", 0.218, 0.8609, 0.5377], ["O", "2i", 0.2871, 0.1333, 0.9529], ["O", "2i", 0.2938, 0.1023, 0.669], ["O", "2i", 0.3152, 0.4635, 0.3633], ["O", "2i", 0.3318, 0.5475, 0.6131], ["O", "2i", 0.4059, 0.1458, 0.4378], ["O", "2i", 0.4154, 0.7388, 0.3619], ["O", "2i", 0.4196, 0.1096, 0.1796], ["O", "2i", 0.4553, 0.664, 0.7868], ["O", "2i", 0.4547, 0.7409, 0.0323]]}}, "notes_on_the_results": {"notes": ["Through its 7 O, Ag1 shares edges with 2 Ag, 1 Mn and 2 I, and corners with 3 Mn and 3 I. Through its 6 O, Ag2 shares edges with 1 Ag, 1 Mn and 3 I, and corners with 2 Mn and 1 I. Through its 6 O, Mn1 shares edges with 1 Ag and 1 Mn, and corners with 2 Ag and 6 I. Through its 6 O, Mn2 shares edges with 1 Ag and 1 Mn, and corners with 3 Ag and 6 I. Through its 3 to 5 O, each I shares edges with 0 to 2 Ag, and corners with 0 to 2 Ag, 1 to 3 Mn and 0 to 2 I (I–O–I 128 to 138°).", "The strongest bonds, judged by their lengths, form layers, and the shortest contact between those is I–O at 2.77 Å.", "The formation energy is relative to fcc Ag, antiferromagnetic δ-Mn (lower in r²SCAN+rVV10 than its usual form), solid I₂ and O₂ molecules.", "The relaxed crystal is itself among the listed phases, and the Materials Project or the COD lists a sample in its space group.", "The band gap is indirect, from the zone-boundary point k = (0.5, 0.5, 0) to the zone-boundary point k = (0, 0, 0.5). The least direct gap lies at the zone-boundary point k = (0, 0.5, 0). Here k is in the reciprocal axes of the conventional cell."]}, "run_times": {"relaxation_and_ground_state": ["The learned potential PET-OMat, first guess at the structure, which DFT may not use (56 atoms): 22 s on 4 vCPUs (AMD EPYC).", "Our DFT code, r²SCAN+rVV10 single point, 40 runs (spin-polarised): from 12 s (56 atoms, 12 k-points, light settings) to 94 s (112 atoms, 6 k-points, light settings) on 16 vCPUs, summing to 31 min.", "Our DFT code, r²SCAN+rVV10 relaxation, 4 runs (56 atoms, spin-polarised): from 2.2 min (12 k-points, 10 steps) to 6.3 min (60 k-points, 5 steps) on 16 vCPUs (Intel Xeon), summing to 15 min.", "Our DFT code, r²SCAN+rVV10 single point with band energies, 3 runs (56 atoms, spin-polarised): from 54 s (8 k-points, bands at 11 k-points) to 9.0 min (60 k-points, bands at 75 k-points) on 16 vCPUs (Intel Xeon), summing to 17 min.", "Our DFT code, r²SCAN+rVV10+SOC single point with band energies (56 atoms, 8 k-points, bands at 11 k-points): 3.6 min on 16 vCPUs (Intel Xeon).", "Together these used 18 vCPU-hours."]}}